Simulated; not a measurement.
{"reaction": "GeCl3Br → GeCl2Br + Cl", "what": "Loss of Cl from bromotrichlorogermane as a radical, in the gas", "about": "Each species is calculated as one uncharged molecule in vacuum, in its lowest form found, whatever its form in a real solid, liquid or vapour. Molecules are chosen to fill series, and some have never been made.", "series": ["Loss of Cl from MCl3Br as a radical, in the gas", "Loss of X from GeBrX3 as a radical, in the gas", "Loss of Cl from GeCl3Z as a radical, in the gas"], "method": {"program": "The DFT code, in Gaussian basis sets, with all electrons and scalar relativity (X2C).", "structures": "Shapes, conformers and spins were searched with the learned potential OrbMol-v2. The lowest few of each spin were then relaxed in PBE0-D3(BJ), which also gave the harmonic vibrations. That used x2c-TZVPPall on C and H, and the energies' basis on other atoms.", "energies": "Single points on those structures, each with a search for lower electronic states, in x2c-TZVPPall (quadruple zeta from K on) with added diffuse functions, and with no counterpoise correction. Open shells are unrestricted, and so is a singlet where that lowers it. Each species has the spin that is lowest in ωB97M-V, which is the main method. ωB97M(2) is a double hybrid.", "CCSD(T)": "On restricted Hartree–Fock orbitals, in x2c-TZVPPall, plus MP2's change on going to x2c-QZVPPall with added diffuse functions. Hf to Hg instead have cc-pwCVTZ-PP and cc-pwCVQZ-PP, with core potentials. The valence is correlated, with any shells just under it, and the rest is frozen. It isn't extrapolated to a complete basis.", "thermal_terms": "An ideal gas at 1 bar, of rigid rotors with PBE0-D3(BJ)'s unscaled harmonic vibrations. The entropy of modes under about 100 cm⁻¹ is damped by Grimme's formula. Only one conformer counts, so entropies and free energies of floppy molecules are rough. All the methods share these terms, and the spin–orbit shift.", "charges_and_bond_orders": "Intrinsic charges and spin populations come from the DFT code's own form of intrinsic atomic orbitals, and bond orders are Wiberg–Mayer indices in similar orbitals.", "spin_orbit_coupling": "Only degenerate radicals' first-order lowering is counted, from their PBE0 orbitals, or for a free atom from the DFT code's built-in PBE atom."}, "check_against_measurements": "On 36 measured main-group bond enthalpies (nearly all to H, halogens or alkyls, and none of them to Ga or In), ωB97M-V is off by a mean of 10 kJ/mol (3.1%), and passes the marks that were set beforehand. Its changes between like molecules are 18% off, and 40 of the 40 clear ones have the right sign. The other methods' mean errors are PBE0-D3(BJ) 4.7% on 39, r²SCAN-D4 5.4% on 39, ωB97M(2) 3.3%, CCSD(T) 3.3% on 38. Cases that the two ωB97M functionals were probably fitted to don't count for those.", "check_of_the_search": "Of 139 random reactions that were searched again, with 2.5 times the effort and other random starts, 0 of 263 species and 2 of 32 saddles came out over 4 kJ/mol lower. The largest fall in a barrier was 41 kJ/mol (13%). The reaction enthalpies moved by a mean of 0.1 kJ/mol (0.04%). That leaves out 1 whose repeat hadn't ended.", "products_less_reactants": {"enthalpy_at_298_K_kJ_per_mol": {"ωB97M-V": 362.7, "PBE0-D3(BJ)": 357.5, "r²SCAN-D4": 354.2, "ωB97M(2)": 370.2, "CCSD(T)": 366.6}, "agreement": "The 5 values agree on its sign. They span 16 kJ/mol, or 4% of ωB97M-V's.", "its_parts_kJ_per_mol": {"ωB97M-V electronic energy": 369.0, "spin–orbit shift": -3.7, "PBE0-D3(BJ) zero-point energy": -5.0, "heating to 298 K": 2.5}, "PBE0-D3(BJ)_entropy_at_298_K_J_per_mol_K": 151, "ωB97M-V_Gibbs_energy_at_1_bar_kJ_per_mol": {"298 K": 318, "500 K": 287, "700 K": 256}, "D3(BJ)_dispersion's_part_of_PBE0's_value_kJ_per_mol": 7.4}, "the_broken_bond_in_PBE0-D3(BJ)": {"ligand": "Cl", "distances_Å": {"Ge–Cl": 2.117}, "bond_order": 0.89, "relaxed_force_constant_N_per_m": 271, "ligand's_intrinsic_charge_e": -0.26, "ligand's_Bader_charge_e": -0.5, "electronic_energy_to_part_the_unrelaxed_fragments_kJ_per_mol": 366, "their_relaxation_afterwards_kJ_per_mol": {"the rest": -3, "the ligand": 0}}, "ceilings_on_the_rate": {"method": "A rough ceiling, as no path was searched: the equilibrium constant, times the rate at which the two products would rejoin if every collision of hard spheres 5 Å across did so, and at most kT/h. A barrier to rejoining, a change of spin or the need to line up makes the real rate lower, perhaps by powers of ten. It's the forward rate alone, in the high-pressure limit, so a small molecule at a reactor's pressure can be far slower, and a surface far faster. The rates aren't checked against measurements, and an error of 10 kJ/mol changes one 8-fold at 300 °C. The methods share their entropies, whose error can be tenfold too, and isn't in the spread.", "200 °C": {"log10_of_the_rate_per_s": {"ωB97M-V": -22.3, "PBE0-D3(BJ)": -21.7, "r²SCAN-D4": -21.4, "ωB97M(2)": -23.1, "CCSD(T)": -22.7}, "spread_across_methods_in_powers_of_ten": 1.8, "in_ωB97M-V": {"set_by": "the products' parting", "ΔH_kJ_per_mol": 363, "log10_of_the_prefactor_of_exp(−ΔH/RT)_per_s": 17.7}}, "300 °C": {"log10_of_the_rate_per_s": {"ωB97M-V": -15.3, "PBE0-D3(BJ)": -14.9, "r²SCAN-D4": -14.6, "ωB97M(2)": -16.0, "CCSD(T)": -15.7}, "spread_across_methods_in_powers_of_ten": 1.5, "in_ωB97M-V": {"set_by": "the products' parting", "ΔH_kJ_per_mol": 363, "log10_of_the_prefactor_of_exp(−ΔH/RT)_per_s": 17.7}}, "400 °C": {"log10_of_the_rate_per_s": {"ωB97M-V": -10.5, "PBE0-D3(BJ)": -10.1, "r²SCAN-D4": -9.8, "ωB97M(2)": -11.0, "CCSD(T)": -10.8}, "spread_across_methods_in_powers_of_ten": 1.2, "in_ωB97M-V": {"set_by": "the products' parting", "ΔH_kJ_per_mol": 363, "log10_of_the_prefactor_of_exp(−ΔH/RT)_per_s": 17.7}}}, "species": [{"species": "GeCl3Br", "name": "bromotrichlorogermane", "formula": "BrCl3Ge", "spin": "singlet", "starts_relaxed": {"by the learned potential": 16, "by DFT, until clearly higher": 3}, "in_PBE0-D3(BJ)": {"bonds_to_the_centre": [{"ligand": "Cl", "count": 3, "distances_Å": {"Ge–Cl": 2.116}, "bond_order": 0.89, "relaxed_force_constant_N_per_m": 271, "ligand's_intrinsic_charge_e": -0.26}, {"ligand": "Br", "count": 1, "distances_Å": {"Ge–Br": 2.264}, "bond_order": 0.94, "relaxed_force_constant_N_per_m": 230, "ligand's_intrinsic_charge_e": -0.18}], "angles_degrees": {"Br–Ge–Cl": [110], "Cl–Ge–Cl": [109]}, "centre's_charge_e": {"intrinsic": 0.96, "Bader": 1.89}, "dipole_moment_D": 0.41, "highest_filled_level_eV": -9.18, "orbital_gap_eV": 6.49, "zero_point_energy_kJ_per_mol": 13.8, "entropy_at_298_K_J_per_mol_K": 371, "strongest_harmonic_infrared_bands_[cm⁻¹,km/mol]": [[155, 16], [307, 23], [418, 52], [451, 158]], "atoms_Å": "Ge 0.000 0.000 0.000; Cl -0.292 -1.507 -1.457; Cl -1.875 0.836 0.513; Cl 0.857 -0.872 1.728; Br 1.366 1.610 -0.818"}}, {"species": "GeCl2Br", "name": "bromodichlorogermanium", "formula": "BrCl2Ge", "spin": "doublet", "⟨S²⟩_in_ωB97M-V": 0.755, "starts_relaxed": {"by the learned potential": 16, "by DFT, until clearly higher": 3}, "in_PBE0-D3(BJ)": {"bonds_to_the_centre": [{"ligand": "Cl", "count": 2, "distances_Å": {"Ge–Cl": 2.152}, "bond_order": 0.95, "relaxed_force_constant_N_per_m": 228, "ligand's_intrinsic_charge_e": -0.26}, {"ligand": "Br", "count": 1, "distances_Å": {"Ge–Br": 2.307}, "bond_order": 0.99, "relaxed_force_constant_N_per_m": 186, "ligand's_intrinsic_charge_e": -0.18}], "angles_degrees": {"Br–Ge–Cl": [109, 110], "Cl–Ge–Cl": [108]}, "centre's_charge_e": {"intrinsic": 0.7, "Bader": 1.4}, "centre's_intrinsic_spin_population": 0.57, "dipole_moment_D": 1.09, "highest_filled_level_eV": -7.51, "orbital_gap_eV": 2.82, "zero_point_energy_kJ_per_mol": 8.8, "entropy_at_298_K_J_per_mol_K": 356, "strongest_harmonic_infrared_bands_[cm⁻¹,km/mol]": [[118, 1], [149, 3], [286, 25], [396, 59], [414, 89]], "atoms_Å": "Ge 0.000 0.000 0.000; Cl 1.589 -1.123 -0.919; Cl 0.644 2.047 0.157; Br -0.417 -0.839 2.109"}}, {"species": "Cl", "name": "chlorine atom", "formula": "Cl", "smiles": "[Cl]", "spin": "doublet", "⟨S²⟩_in_ωB97M-V": 0.752}], "run_times": ["search over shapes, conformers and spins, with the learned potential OrbMol-v2, 2 runs (4 to 5 atoms): 13 to 16 s each on 4 vCPUs (AMD EPYC).", "PBE0-D3(BJ) relaxations and vibrations, in the DFT code, 3 runs (1 to 5 atoms): 5 to 572 s each on 4 vCPUs (AMD EPYC, Intel Xeon).", "single points in four functionals, with PBE0's charges and bond orders, in the DFT code, 3 runs (1 to 5 atoms): 7 to 73 s each on 4 vCPUs (AMD EPYC, Intel Xeon).", "CCSD(T) in a triple-zeta basis, and MP2 in a quadruple-zeta one, in the DFT code, 2 runs (4 to 5 atoms): 71 to 102 s each on 8 vCPUs (AMD EPYC).", "CCSD(T) in a triple-zeta basis, and MP2 in a quadruple-zeta one, in the DFT code (1 atoms): 4 s on 4 vCPUs (AMD EPYC).", "PBE0-D3(BJ) single points of the two unrelaxed fragments, in the DFT code (4 atoms): 8 s on 4 vCPUs (AMD EPYC)."]}